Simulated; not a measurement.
{"formula": "TlMnF4", "space_group": "C2/c", "property": "electric field gradients and quadrupole couplings", "method": {"name": "r²SCAN+U (U = 1.7 eV on Mn)", "program": "dft", "known_error": "In our tests on 74 crystals, none a known magnet or with a U, 83 quadrupole couplings lay typically 10% from the measured ones, but small ones can be far off, and in four salts with nearly degenerate d orbitals Fe's Mössbauer splittings were mostly 1.6 to 3 times too large."}, "notes": ["The gradients are for atoms at rest. Vzz is the tensor's principal value of largest size. A coupling is the size of eQVzz/h, for the isotope's tabulated quadrupole moment Q (Stone, IAEA, INDC(NDS)-0833, 2021). A site's number counts its element's sites in the structure's order.", "Spin–orbit coupling is left out, which can move the gradients at and beside Tl. In our tests it moved some heavy elements' by next to nothing, and Bi's in Bi₂Se₃ by over half.", "We haven't compared a gradient at Tl with measurement, so the known error doesn't cover it.", "The gradients are those of the magnetic state, whose order, uneven filling of the orbitals or slight distortion can give a site a gradient or an asymmetry that the structure's symmetry forbids. Where it makes a site's atoms differ, the largest is given. An NQR line leaves out the hyperfine field of that order, which would split it.", "The remaining notes are on the crystal's structure and ground state.", "In our tests on five chlorides and bromides, the gap in r²SCAN with a U was up to 1.5 eV too narrow. We have tested no fluoride, whose gap may be several eV too narrow.", "r²SCAN+U can choose the wrong magnetic order, or give one to a crystal that really has none."], "caution": "Some of these results are doubtful; see the notes after them.", "structure": {"cell": {"a": 13.368, "b": 5.402, "c": 5.414, "beta": 111.93}, "sites": [["Tl", "4e", 0, 0.229, 0.25], ["Mn", "4c", 0.25, 0.25, 0], ["F", "8f", 0.1098, 0.3537, 0.9089], ["F", "8f", 0.2082, 0.0686, 0.6826]], "relaxed_in": "r²SCAN+U (U = 1.7 eV on Mn)", "starting_structure": "a calculated one from the Materials Project"}, "values": {"sites": {"Tl": {"Vzz_1e21_V_per_m2": -4.14, "asymmetry": 0.99}, "Mn": {"Vzz_1e21_V_per_m2": -2.73, "asymmetry": 0.31, "Vzz_axis": "at 87° to its shortest bond (to F)", "isotope": "55Mn", "quadrupole_coupling_size_MHz": 21.8, "highest_NQR_line_MHz": 6.42}, "F1": {"Vzz_1e21_V_per_m2": 10.2, "asymmetry": 0.23}, "F2": {"Vzz_1e21_V_per_m2": 11.1, "asymmetry": 0.15}}}, "ground_state": {"method": "r²SCAN+U", "program": "dft", "energy_above_hull_meV_per_atom": 0, "magnetic_order": "ferromagnetic", "kind_of_order_is_decided_in_this_method": false}, "notes_on_the_results": {"notes": ["By Löwdin's projections, Mn's d orbitals hold 4.87 electrons, and dxy + dx²−y² − (dxz + dyz)/2 − dz² is −0.46, with z along the axis of Vzz. These counts move charge from anions to cations, so they compare only between sites with like neighbours, and to about 0.03 electron. A positive imbalance makes Vzz more positive, but uneven p orbitals, which aren't counted, often outweigh it.", "Where the asymmetry is near 1, Vzz's sign and axis say little.", "The remaining notes are on the crystal's structure and ground state.", "The magnetic order is undecided, since the lowest states are too close to rank with confidence.", "The gap depends on the order: in r²SCAN+U and on the same k-points, another state, with opposed spins and no net moment, has a gap that is 0.13 eV wider.", "The electrons with a U may settle in several states, and this is the lowest that a search found in this cell."]}, "run_times": {"this_property": ["r²SCAN+U single point with electric field gradients (12 atoms, 256 k-points, spin-polarised): 14 s on 16 vCPUs (AMD EPYC).", "r²SCAN+U single point (12 atoms, 256 k-points, spin-polarised): 24 s on 16 vCPUs (AMD EPYC).", "Together these used 10 vCPU-minutes."]}}